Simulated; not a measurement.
{"formula": "ZrPdPtAu", "space_group": "I-4m2", "property": "Mössbauer parameters", "of": {"nucleus": "197Au"}, "method": {"name": "r²SCAN", "program": "dft", "known_error": "Those of linear gold(I) were 11 to 38% too small, and those of square-planar gold(III) up to 1.9 mm/s off, most of all where the measured one is near zero."}, "notes": ["Spin–orbit coupling is left out, which can move the gradients at and beside Pt and Au. In our tests it moved some heavy elements' by next to nothing, and Bi's in Bi₂Se₃ by over half.", "The line was fitted to shifts from −1.47 to +2.45 mm/s, so one outside that range may be further off."], "values": {"sites": {"Au": {"isomer_shift_mm_per_s": null, "quadrupole_splitting_mm_per_s": -2.06, "Vzz_1e21_V_per_m2": -19.4, "asymmetry": 0, "Vzz_axis": "along c"}}}, "structure": {"cell": {"a": 4.079, "c": 8.079}, "sites": [["Zr", "2a", 0, 0, 0], ["Pd", "2c", 0, 0.5, 0.25], ["Pt", "2d", 0, 0.5, 0.75], ["Au", "2b", 0, 0, 0.5]], "relaxed_in": "r²SCAN", "starting_structure": "a calculated one from the Alexandria database"}, "ground_state": {"method": "r²SCAN", "program": "dft", "energy_above_hull_meV_per_atom": 9, "magnetic_order": "none"}, "notes_on_the_results": {"notes": ["The parameters are for atoms at rest. Velocities are for the γ ray of 77.3 keV. The splitting has the sign of eQVzz, for the ground level's tabulated quadrupole moment Q of +547 mb (Stone, IAEA, INDC(NDS)-0833, 2021).", "At Au the isomer shift comes out as +3.39 mm/s.", "By Löwdin's projections in the DFT code, Au's d orbitals hold 9.60 electrons, and dxy + dx²−y² − (dxz + dyz)/2 − dz² is −0.06, with z along the axis of Vzz. These counts move charge from anions to cations, so they compare only between sites with like neighbours, and to about 0.03 electron. A positive imbalance makes Vzz more positive, but uneven p orbitals, which aren't counted, often outweigh it.", "The isomer shift is against a source in Pt, from the density at the nucleus by a straight line that is fitted to the measured shifts of 12 sites. It misses those by nearly a fifth of their range, so the shift isn't given as a value."]}, "run_times": {"this_property": ["r²SCAN single point with electric field gradients (4 atoms, 16,000 k-points): 1.9 min on 4 vCPUs (Intel Xeon).", "r²SCAN single point with electric field gradients on a coarser k-mesh as a check (4 atoms, 5,488 k-points): 50 s on 4 vCPUs (Intel Xeon).", "r²SCAN single point (4 atoms, 3,456 k-points): 36 s on 4 vCPUs (AMD EPYC).", "Together these used 13 vCPU-minutes."]}}